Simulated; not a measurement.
{"formula": "Sr2CaPtO6", "space_group": "P2_1/c", "property": "electronic permittivity and Born charges", "method": {"name": "HSE06 perturbation theory, with the ions held, on the structure from r²SCAN, in its magnetic order", "program": "dft", "known_error": "In our tests of HSE06 on 15 magnetic insulators, beside four in which it gave no value or didn't finish, the electronic permittivity was typically 6% from the measured one, and no crystal's mean error was much over 10%, except in two compounds of Eu, whose values were 20 and 51% too high, but no tested crystal had a moment on a 4d or 5d metal."}, "notes": ["HSE06, or a U, can also open a gap in a crystal that is really a metal, and an insulator's response then doesn't apply to it.", "The indices and the reflectance, at normal incidence, hold well below the gap and above the vibrations, and the polarisability is by Clausius and Mossotti's relation. A single permittivity is a mean over directions, and the single index and the reflectance follow from the mean electronic permittivity. The principal indices are listed lowest first, and the birefringence is their spread.", "Tensors have x along a and y in the plane of a and b, and a Born tensor is that of the atom at its site's listed position, with a row for each direction of the field. An element's sites are numbered in the structure's order.", "The structure's stability wasn't tested in HSE06.", "The remaining notes are on the crystal's structure and ground state.", "Without a U, r²SCAN can turn an insulating oxide or halide with moments into a metal.", "The magnetic orders were compared without spin–orbit coupling, which is strong on Pt, and can change which is lowest.", "r²SCAN can give a metal moments that are too large, or that the real one lacks, and can choose the wrong order."], "caution": "Some of these results are doubtful; see the notes after them.", "values": {"electronic_permittivity": 7.28, "refractive_index": 2.7, "principal_refractive_indices": [2.621, 2.688, 2.782], "birefringence": 0.162, "reflectance_below_the_gap": 0.211, "electronic_polarisability_Å3_per_formula_unit": 22.3, "electronic_permittivity_tensor": [[6.99, 0, -0.17], [0, 7.74, 0], [-0.17, 0, 7.1]], "born_charges_e": [{"site": "Sr", "mean": 2.47, "tensor": [[2.55, -0.23, -0.21], [-0.26, 2.43, 0.21], [0.17, 0.28, 2.43]]}, {"site": "Ca", "mean": 3.88, "tensor": [[3.83, -0.5, 0.78], [0.67, 3.98, 0.07], [-0.76, 0.08, 3.82]]}, {"site": "Pt", "mean": 6.53, "tensor": [[6.38, 0.3, -0.36], [0.19, 6.64, -0.85], [-0.58, 0.09, 6.57]]}, {"site": "O1", "mean": -2.58, "tensor": [[-1.98, -0.27, -0.67], [-0.35, -1.79, 0.42], [-0.57, 0.33, -3.96]]}, {"site": "O2", "mean": -2.67, "tensor": [[-3.33, 0.91, 0.28], [1.02, -2.61, -0.25], [0.35, -0.04, -2.07]]}, {"site": "O3", "mean": -2.42, "tensor": [[-2.35, -1.03, 0.39], [-1.34, -3.33, 0.18], [0.71, 0.39, -1.59]]}]}, "structure": {"cell": {"a": 5.76, "b": 5.857, "c": 9.974, "beta": 124.85}, "sites": [["Sr", "4e", 0.2597, 0.0439, 0.75], ["Ca", "2a", 0, 0, 0], ["Pt", "2d", 0.5, 0, 0.5], ["O", "4e", 0.1921, 0.0215, 0.2696], ["O", "4e", 0.2682, 0.6917, 0.0391], ["O", "4e", 0.3558, 0.229, 0.0436]], "relaxed_in": "r²SCAN", "starting_structure": "a calculated one from the Alexandria database"}, "ground_state": {"method": "r²SCAN", "program": "dft", "energy_above_hull_meV_per_atom": 26, "magnetic_order": "ferromagnetic"}, "notes_on_the_results": {"notes": ["The crystal has no gap in r²SCAN, and a separate run found one of 0.32 eV in HSE06. That gap is without spin–orbit coupling, which could narrow or close it.", "Where the gap without exact exchange is narrow or closed, as it is here, HSE06's electronic permittivity can be far off.", "The remaining notes are on the crystal's structure and ground state.", "By the formula's charges, its Pt has four 5d electrons, and in an octahedron spin–orbit coupling usually leaves such an ion with no moment (J = 0). So the real crystal may well have no moments on Pt, and no order of them. In our tests K₂OsBr₆ and Ba₂YIrO₆ kept their moments even with the coupling, though both are really non-magnetic (Warzanowski et al., doi:10.1103/PhysRevB.108.125120, 2023; and Hammerath et al., arXiv:1707.06027, 2017)."]}, "run_times": {"this_property": ["HSE06 single point (20 atoms, 36 k-points, spin-polarised): 79 s on 16 vCPUs (AMD EPYC).", "HSE06 DFPT permittivity and Born charges with their ground state (20 atoms, 36 k-points, further k-points of its own for the field's response, spin-polarised): 15 min on 32 vCPUs (AMD EPYC).", "Together these used 8.5 vCPU-hours."]}}